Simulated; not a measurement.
{"formula": "C10H15N3O2", "space_group": "P2/c", "property": "effective masses", "method": {"name": "r²SCAN+rVV10 without spin–orbit coupling or phonons, as the bare bands' conductivity masses, averaged over each edge's carriers at 300 K", "program": "The DFT code and BoltzTraP2 26.3.1", "known_error": "We have no test on crystals of molecules or on bands as narrow as its electrons', whose masses depend strongly on the functional, and whose real carriers often hop as small polarons."}, "notes": ["A carrier's mass is the harmonic mean over directions.", "The distance to the next band is the least at one k-point, among the states within 0.1 eV of the edge.", "Values are capped at 50 mₑ. A heavier mass is only rough, and the interpolation's noise can make it far too light.", "Coordinates of k are in the reciprocal axes of the conventional cell."], "caution": "The crystal's structure or ground state is in some doubt; see the notes after the results.", "structure": {"cell": {"a": 4.988, "b": 9.024, "c": 11.368, "beta": 104.26}, "sites": [["C", "2e", 0, 0.0242, 0.25], ["C", "2e", 0, 0.714, 0.25], ["C", "4g", 0.1415, 0.05, 0.6775], ["C", "4g", 0.1439, 0.2057, 0.6736], ["C", "4g", 0.423, 0.1961, 0.5226], ["C", "4g", 0.4585, 0.3056, 0.052], ["H", "2e", 0, 0.1448, 0.25], ["H", "4g", 0.2508, -0.0113, 0.6223], ["H", "4g", 0.2673, 0.3861, 0.5976], ["H", "4g", 0.2784, 0.1209, 0.4628], ["H", "4g", 0.3132, 0.3812, -0.0062], ["H", "4g", 0.3454, 0.2484, 0.1092], ["H", "4g", 0.3775, 0.3699, 0.3884], ["H", "4g", 0.4123, 0.1274, 0.922], ["O", "4g", 0.1045, 0.4878, 0.1776], ["N", "2e", 0, 0.5588, 0.25], ["N", "4g", 0.2803, 0.2741, 0.6006]], "relaxed_in": "r²SCAN+rVV10", "starting_structure": "a measured one from the Crystallography Open Database"}, "values": {"electron_mass_mₑ": 11, "electron_masses_by_direction_mₑ": {"at 8° from c": 5.2, "at 8° from the normal to the bc plane": 16, "along b": "over 50"}, "electron_density_of_states_mass_mₑ": 11, "effective_density_of_conduction_states_at_300_K_per_cm3": 8.7e+20, "conduction_bottom_at": "zone-boundary point k = (0.5, 0, 0)", "distance_to_the_next_conduction_band_eV": 0.0, "hole_mass_mₑ": 2.8, "hole_masses_by_direction_mₑ": {"at 13° from c": 1.2, "at 13° from the normal to the bc plane": 3.9, "along b": "over 50"}, "hole_density_of_states_mass_mₑ": 4.6, "effective_density_of_valence_states_at_300_K_per_cm3": 2.5e+20, "valence_top_at": "zone-boundary point k = (0.5, 0, 0)", "distance_to_the_next_valence_band_eV": 0.22}, "ground_state": {"method": "r²SCAN+rVV10", "program": "dft", "energy_above_hull_meV_per_atom": 248, "magnetic_order": "none"}, "notes_on_the_results": {"notes": ["Electrons, whose edge lies at the zone-boundary point k = (0.5, 0, 0): 5.23 mₑ at 8° from c, 15.6 at 8° from the normal to the bc plane and 58 along b, with a harmonic mean of 11.0. Their density-of-states mass, with all bands and valleys, is 10.6 mₑ. At the edge's own wavevector, the next band lies 0.17 eV higher. Among the states within 0.1 eV of the edge, that vertical distance falls to zero.", "Holes, whose edge lies at the zone-boundary point k = (0.5, 0, 0): 1.24 mₑ at 13° from c, 3.93 at 13° from the normal to the bc plane and 590 along b, with a harmonic mean of 2.82. Their density-of-states mass, with all bands and valleys, is 4.58 mₑ. At the edge's own wavevector, the next band lies 0.45 eV lower. Among the states within 0.1 eV of the edge, that vertical distance falls to about 0.22 eV.", "The remaining notes are on the crystal's structure and ground state.", "Its volume ends 5% smaller than in the measured structure from which it began. The calculation leaves out thermal and zero-point expansion.", "In our tests on crystals of molecules, so narrow a gap in r²SCAN+rVV10 was typically 25 to 40% narrower than HSE06's, which may itself be too narrow."]}, "run_times": {"this_property": ["r²SCAN+rVV10 single point with band energies, 7 runs (60 atoms, 20 k-points): from 5 s (bands at 1 k-point) to 42 s (bands at 320 k-points) on 16 vCPUs (AMD EPYC), summing to 2.6 min.", "BoltzTraP2, band interpolation and Boltzmann transport (60 atoms, 4 bands, 553 irreducible k-points): 15 s on 4 vCPUs (AMD EPYC).", "Together these used 42 vCPU-minutes."]}}